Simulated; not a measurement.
{"material": "amorphous InYO₃ on GaN", "family": "amorphous insulators on GaN and silicon carbide", "design": {"channel": "GaN", "host": "Y", "guest": "In", "share": 0.5, "nitrogen": 0}, "what": "one cell of amorphous InYO₃", "formula": "In21Y21O63", "method": "Quenched from the melt with the learned potential PET-MAD, which also gave the vibrations, and relaxed with its cell in r²SCAN (our DFT code). The gap with vibrations is from one snapshot, so its difference from the gap at rest is noisy. A gap is at Γ. It passes over one filled level for every 20 anions, and up to as many empty ones that are spread over fewer than ten atoms. The optical permittivity is from r²SCAN in VASP.", "check_against_measurements": {"summary": "Barriers for holes were compared with 18 photoemission values from three groups, mostly of simple oxides on GaN. A change of insulator within one group's values was 0.63 eV off, against 1.03 eV for predicting no change, but among the metal oxides alone it was hardly better than predicting no change. Barriers for electrons failed the same check (1.6 eV off, no better than no change), and oxynitrides, the interface's own dipole and the other properties are unchecked.", "properties": {"barrier for holes": {"bar": "missed, with an error in a change of 0.63 eV, where 0.5 was allowed and predicting no change gives 1.03", "least_change_taken_as_resolved": "0.65 eV"}}, "failed": {"barrier for electrons": "an error in a change of 1.63 eV, against a bar of 0.50 and 1.60 for predicting no change"}}, "known_limit": "Against 12 measured cases on GaN and SiC, ten of this method's conduction edges were within about 0.8 eV, as often high as low. MgO's was about 3 eV too low, and that of an oxide of Al and Ti 1.5 eV too high. So a change in the barrier for electrons between insulators was no better than predicting none.", "caveats": ["By our own rule, a cell is partly crystallised if its cations' strongest Bragg peak is over half a perfect crystal's. Glassy ones have 0.15 to 0.4 of it, and some lie between.", "The hybrid's gaps of these glasses can miss those of real films by about 2 eV either way. Silica's is 9.9 eV against a measured 8.9 (Afanas'ev and Stesmans, 2000), and MgO's barriers on GaN are 2.3 eV for holes and 0.1 for electrons, against a measured 1.2 and 2.8 (Supardan and colleagues, 2019)."], "quench_ps": 14.4, "partly_crystallised": true, "density_g_cm3": 5.875, "optical_permittivity_zz": 4.046, "gap_ev": {"r2scan": 2.587, "hse06": 3.522, "dielectric_dependent_pbe0": 4.226, "dielectric_dependent_pbe0_with_vibrations": 4.076}, "cations": {"In": {"anions_around": 5.524, "median_bond_angstrom": 2.182}, "Y": {"anions_around": 6.524, "median_bond_angstrom": 2.296}}, "largest_force_left_ev_angstrom": 0.039, "structure_from_learned_potential": {"lattice_angstrom": [[11.445, 0.0, 0.0], [0.0, 11.445, 0.0], [0.0, 0.0, 11.445]], "sites_fractional": [["O", 0.1668, 0.9478, 0.7443], ["In", 0.4453, 0.1777, 0.2821], ["Y", 0.1716, 0.2067, 0.1518], ["Y", 0.4501, 0.4374, 0.0707], ["In", 0.339, 0.6439, 0.5189], ["In", 0.0867, 0.8671, 0.1387], ["O", 0.8974, 0.829, 0.1483], ["O", 0.3302, 0.5649, 0.1608], ["O", 0.5142, 0.0769, 0.1226], ["O", 0.4406, 0.0016, 0.6415], ["O", 0.4013, 0.3062, 0.416], ["O", 0.2469, 0.6405, 0.9491], ["Y", 0.0821, 0.079, 0.4261], ["Y", 0.762, 0.1775, 0.4253], ["O", 0.3602, 0.3022, 0.1782], ["Y", 0.5076, 0.9036, 0.7911], ["In", 0.0669, 0.7065, 0.3473], ["Y", 0.1957, 0.7828, 0.8319], ["In", 0.9091, 0.3591, 0.9877], ["In", 0.2988, 0.9235, 0.3455], ["O", 0.6661, 0.0204, 0.7851], ["O", 0.1633, 0.7141, 0.5034], ["O", 0.7358, 0.9876, 0.0542], ["O", 0.4954, 0.539, 0.8841], ["O", 0.3758, 0.8442, 0.9264], ["In", 0.8633, 0.8863, 0.9621], ["Y", 0.3209, 0.5251, 0.8033], ["O", 0.9086, 0.5167, 0.611], ["O", 0.9621, 0.9863, 0.5611], ["Y", 0.5652, 0.6656, 0.2974], ["O", 0.3268, 0.6947, 0.7035], ["O", 0.9129, 0.3763, 0.8031], ["Y", 0.5476, 0.9059, 0.503], ["O", 0.525, 0.296, 0.9705], ["O", 0.0663, 0.8656, 0.9574], ["Y", 0.1542, 0.5134, 0.0657], ["O", 0.0492, 0.7028, 0.7171], ["In", 0.7253, 0.3731, 0.1875], ["Y", 0.6424, 0.1346, 0.9534], ["O", 0.4647, 0.0738, 0.8839], ["O", 0.785, 0.233, 0.0721], ["O", 0.408, 0.7869, 0.4199], ["O", 0.1695, 0.4398, 0.6962], ["Y", 0.5703, 0.6089, 0.6749], ["In", 0.8674, 0.0936, 0.1596], ["O", 0.9032, 0.4337, 0.1712], ["O", 0.2155, 0.9653, 0.512], ["O", 0.2878, 0.4011, 0.9556], ["O", 0.2395, 0.1001, 0.2975], ["In", 0.0785, 0.8539, 0.597], ["Y", 0.7825, 0.3683, 0.6517], ["O", 0.4359, 0.5511, 0.3876], ["O", 0.1751, 0.1782, 0.7892], ["O", 0.0056, 0.5451, 0.4048], ["Y", 0.0817, 0.0629, 0.9125], ["In", 0.8262, 0.0408, 0.6775], ["O", 0.4254, 0.4883, 0.6301], ["In", 0.6079, 0.947, 0.209], ["Y", 0.0521, 0.286, 0.7011], ["O", 0.5216, 0.7837, 0.1483], ["O", 0.2528, 0.1083, 0.0089], ["O", 0.2253, 0.4858, 0.4708], ["In", 0.3073, 0.4397, 0.3094], ["O", 0.5797, 0.4773, 0.2198], ["O", 0.0346, 0.0479, 0.1133], ["O", 0.7186, 0.5261, 0.7542], ["O", 0.4727, 0.0106, 0.3486], ["O", 0.9055, 0.0245, 0.8432], ["O", 0.6505, 0.5741, 0.4995], ["O", 0.6263, 0.2465, 0.2985], ["In", 0.3633, 0.7251, 0.0736], ["Y", 0.9823, 0.3774, 0.3271], ["In", 0.2669, 0.0762, 0.6508], ["Y", 0.9044, 0.5888, 0.8038], ["O", 0.1007, 0.8881, 0.3221], ["O", 0.0731, 0.6684, 0.1696], ["O", 0.7726, 0.6482, 0.2728], ["O", 0.2808, 0.8729, 0.1557], ["O", 0.6856, 0.047, 0.5477], ["O", 0.9512, 0.1844, 0.32], ["O", 0.1469, 0.3898, 0.2259], ["O", 0.1628, 0.2159, 0.546], ["O", 0.9919, 0.5354, 0.968], ["In", 0.3808, 0.9883, 0.0392], ["In", 0.0849, 0.5613, 0.5796], ["In", 0.637, 0.4212, 0.8826], ["Y", 0.8712, 0.6273, 0.1006], ["O", 0.7708, 0.0183, 0.2947], ["O", 0.3826, 0.2343, 0.6922], ["O", 0.7941, 0.3891, 0.3956], ["O", 0.6473, 0.8331, 0.3547], ["O", 0.6393, 0.2851, 0.5505], ["O", 0.5796, 0.7925, 0.6568], ["In", 0.8252, 0.5839, 0.4458], ["In", 0.8252, 0.8371, 0.3191], ["O", 0.8267, 0.7172, 0.9259], ["O", 0.9149, 0.7562, 0.4511], ["In", 0.3047, 0.3495, 0.5698], ["Y", 0.5724, 0.4068, 0.4193], ["Y", 0.3436, 0.2292, 0.887], ["Y", 0.5648, 0.1589, 0.6708], ["O", 0.6785, 0.265, 0.7927], ["O", 0.0532, 0.2545, 0.003], ["O", 0.7482, 0.4686, 0.0163], ["O", 0.887, 0.2123, 0.603]]}, "structure_after_r2scan": {"lattice_angstrom": [[11.364, -0.278, -0.032], [-0.278, 11.526, -0.183], [-0.032, -0.183, 11.416]], "sites_fractional": [["O", 0.1682, 0.9395, 0.7474], ["In", 0.4415, 0.1795, 0.2785], ["Y", 0.1711, 0.2106, 0.1489], ["Y", 0.4516, 0.4362, 0.0731], ["In", 0.3449, 0.666, 0.5225], ["In", 0.0837, 0.8695, 0.1378], ["O", 0.8936, 0.8232, 0.1512], ["O", 0.3494, 0.5743, 0.172], ["O", 0.5148, 0.0753, 0.1144], ["O", 0.4395, 0.9896, 0.6331], ["O", 0.3979, 0.3159, 0.4159], ["O", 0.2458, 0.6423, 0.9562], ["Y", 0.0786, 0.0911, 0.4256], ["Y", 0.7576, 0.1747, 0.4229], ["O", 0.3611, 0.3034, 0.178], ["Y", 0.5008, 0.8956, 0.7796], ["In", 0.0726, 0.7137, 0.3516], ["Y", 0.1899, 0.779, 0.836], ["In", 0.911, 0.3546, 0.9914], ["In", 0.294, 0.9352, 0.3428], ["O", 0.6587, 0.019, 0.7825], ["O", 0.1649, 0.7279, 0.5114], ["O", 0.7342, 0.9854, 0.0479], ["O", 0.5004, 0.5395, 0.8983], ["O", 0.3746, 0.8457, 0.9219], ["In", 0.8571, 0.8773, 0.9636], ["Y", 0.3251, 0.5285, 0.8117], ["O", 0.9236, 0.4976, 0.6123], ["O", 0.9615, 0.9931, 0.562], ["Y", 0.5628, 0.6597, 0.2781], ["O", 0.3301, 0.6944, 0.7082], ["O", 0.9088, 0.3729, 0.8071], ["Y", 0.5462, 0.9026, 0.4922], ["O", 0.519, 0.2942, 0.9682], ["O", 0.0638, 0.8652, 0.9562], ["Y", 0.1556, 0.5152, 0.0753], ["O", 0.0449, 0.7022, 0.7174], ["In", 0.7336, 0.3707, 0.1956], ["Y", 0.6362, 0.134, 0.9509], ["O", 0.4526, 0.0763, 0.8665], ["O", 0.782, 0.2298, 0.0725], ["O", 0.3923, 0.7964, 0.4061], ["O", 0.1733, 0.4449, 0.7006], ["Y", 0.5771, 0.6, 0.6799], ["In", 0.8664, 0.0944, 0.1563], ["O", 0.9186, 0.4303, 0.1765], ["O", 0.2083, 0.9849, 0.5102], ["O", 0.2856, 0.4026, 0.9592], ["O", 0.2422, 0.1075, 0.2943], ["In", 0.0665, 0.8578, 0.5974], ["Y", 0.7742, 0.3712, 0.6505], ["O", 0.4607, 0.565, 0.4111], ["O", 0.1627, 0.1762, 0.7732], ["O", 0.0133, 0.5515, 0.4061], ["Y", 0.0747, 0.0621, 0.9067], ["In", 0.8209, 0.0417, 0.6756], ["O", 0.4329, 0.4728, 0.6537], ["In", 0.6059, 0.9482, 0.2033], ["Y", 0.043, 0.2929, 0.6931], ["O", 0.5292, 0.7834, 0.1375], ["O", 0.2494, 0.1158, 0.0005], ["O", 0.2399, 0.5057, 0.4767], ["In", 0.3188, 0.4492, 0.3158], ["O", 0.5814, 0.4695, 0.2251], ["O", 0.0328, 0.046, 0.1104], ["O", 0.7236, 0.5247, 0.7671], ["O", 0.4757, 0.0148, 0.3435], ["O", 0.9012, 0.0053, 0.836], ["O", 0.68, 0.5355, 0.5349], ["O", 0.6241, 0.2435, 0.2973], ["In", 0.3638, 0.7336, 0.0738], ["Y", 0.9969, 0.3739, 0.3406], ["In", 0.273, 0.0639, 0.6611], ["Y", 0.9112, 0.5797, 0.8087], ["O", 0.0985, 0.8938, 0.3215], ["O", 0.0785, 0.6729, 0.1729], ["O", 0.7716, 0.6397, 0.2797], ["O", 0.2807, 0.8811, 0.1504], ["O", 0.6822, 0.0427, 0.5446], ["O", 0.9497, 0.1844, 0.3136], ["O", 0.1558, 0.394, 0.2309], ["O", 0.1274, 0.2641, 0.5129], ["O", 0.9981, 0.5321, 0.9723], ["In", 0.3723, 0.9964, 0.027], ["In", 0.0949, 0.5661, 0.5837], ["In", 0.6382, 0.4207, 0.8895], ["Y", 0.8764, 0.6208, 0.1059], ["O", 0.7695, 0.0142, 0.2923], ["O", 0.3748, 0.2254, 0.6788], ["O", 0.7995, 0.3844, 0.3877], ["O", 0.6445, 0.8252, 0.3483], ["O", 0.6344, 0.2757, 0.545], ["O", 0.5689, 0.7813, 0.6402], ["In", 0.8342, 0.577, 0.4464], ["In", 0.8243, 0.8348, 0.322], ["O", 0.8323, 0.7045, 0.9326], ["O", 0.9165, 0.759, 0.4554], ["In", 0.2998, 0.3551, 0.5704], ["Y", 0.5784, 0.4041, 0.4219], ["Y", 0.3393, 0.2346, 0.8784], ["Y", 0.56, 0.1539, 0.6683], ["O", 0.6712, 0.2648, 0.7927], ["O", 0.0495, 0.2473, 0.001], ["O", 0.751, 0.4639, 0.0281], ["O", 0.8746, 0.2122, 0.6019]]}, "run_times": ["r²SCAN and HSE06 on the channel's crystal in our DFT code (4 atoms): 11 s on 16 vCPUs (Intel Xeon).", "melt, quench and vibrations of the glass with PET-MAD, 6 runs (105 atoms): 1,667 to 2,089 s each on 4 vCPUs (AMD EPYC).", "r²SCAN relaxation of the glass in our DFT code, 6 runs (105 atoms): 110 to 444 s each on 16 vCPUs (AMD EPYC, Intel Xeon).", "levels of the glass in our DFT code, once with HSE06 and twice with dielectric-dependent PBE0, 6 runs (105 atoms): 221 to 501 s each on 16 vCPUs (AMD EPYC, Intel Xeon).", "melt and quench of the insulator on the channel with PET-MAD, 10 runs (287 atoms): 706 to 2,665 s each on 16 vCPUs (AMD EPYC, Intel Xeon).", "r²SCAN relaxation of the stack in our DFT code, 10 runs (377 atoms): 378 to 695 s each on 16 vCPUs (AMD EPYC)."]}